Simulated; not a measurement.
{"formula": "Pt3Al5Si", "space_group": "C2/c", "property": "optical response and colour of a metal", "method": {"name": "r²SCAN", "program": "dft", "known_error": "In our tests on 21 metals, its reflectance near 633 nm missed the measured one by 4 percentage points in the median, but by 19 to 28 in copper, TiN and AuAl₂, and in an earlier test by 38 in VN."}, "notes": ["The spectrum is that of independent particles, without local fields or spin–orbit coupling. The free electrons' damping isn't calculated, but taken as 0.1 eV. The transitions between bands are smeared by 0.1 eV, and their lifetimes, which would smooth peaks and dips, are left out.", "A reflectance is a flat surface's at normal incidence, and the colour is that of its mirror reflection in daylight. They and ε are means over polarisations. The film is free-standing and has that mean ε, and the sunlight is AM1.5G. The sphere is far smaller than the wavelength, and a value for a range is a mean over photon energy. The dip is the lowest clear local minimum from 390 to 750 nm, and its place is only rough.", "The lowest plasmon is taken as the first energy at which ε₁ rises through zero with an ε₂ under 2, or under 5 if that zero is sharp. The strongest peak of energy loss can lie far higher. Over 8 eV ε₁ often grazes zero, so the plasmon can be many eV wide, and another zero could have counted. Its energy hasn't been tested against measurement."], "structure": {"cell": {"a": 13.103, "b": 5.884, "c": 8.29, "beta": 108.54}, "sites": [["Pt", "4a", 0, 0, 0], ["Pt", "8f", 0.1618, 0.4939, 0.3309], ["Al", "4e", 0, 0.753, 0.25], ["Al", "8f", 0.1672, 0.25, 0.5843], ["Al", "8f", 0.1689, 0.2463, 0.0836], ["Si", "4e", 0, 0.2387, 0.25]], "relaxed_in": "r²SCAN", "starting_structure": "a guess, made by putting other elements into another crystal's structure, and relaxing or resizing it with learned potentials"}, "values": {"unscreened_plasma_energy_of_free_electrons_eV": 5.88, "least_unscreened_plasma_energy_over_polarisations_eV": 5.66, "polarisation_of_plasmon_and_onset": "none, as they are those of the mean ε", "lowest_plasmon_eV": 17.86, "interband_onset_eV": null, "reflectance_percent": {"450 nm": 34, "550 nm": 80, "633 nm": 86, "650 nm": 86}, "permittivity_at_633_nm": {"ε1": -14, "ε2": 4.6}, "dip_in_reflectance": {"wavelength_nm": 410, "reflectance_percent": 22}, "interband_ε2": {"0.5 eV": 105, "0.75 eV": 49, "1 eV": 26, "1.25 eV": 15, "1.5 eV": 8.6, "2 eV": 3.9, "3 eV": 3.7, "5 eV": 7.7}, "plasmonic_quality_−ε1/ε2_at_633_nm": 3.0, "colour_CIELAB": {"L*": 91, "a*": -8, "b*": 38, "C*": 39}, "sunlight_absorbed_by_an_opaque_piece_percent": 22, "daylight_through_a_10_nm_film_percent": 58, "width_of_hyperbolic_range_eV": 0.0, "absorption_of_a_small_sphere_in_water_um2_per_um3": {"400 to 700 nm": 40, "700 to 1350 nm": 1.8}, "mean_interband_ε2_from_800_to_2500_nm": 34}, "ground_state": {"method": "r²SCAN", "program": "dft", "energy_above_hull_meV_per_atom": 10, "magnetic_order": "none"}, "notes_on_the_results": {"notes": ["The free electrons' plasma energy is 5.88 eV (6.1 at 41° from c, 5.9 along b and 5.7 at 23° from a). The mean ε₁ first rises through zero at 2.85 eV, but with an ε₂ of 3.3 that is too damped to count as a plasmon. With such a loss a zero counts only if its width is under a fifth of its energy, and this one's width is 0.69 eV. The lowest zero that is sharp, or has little loss, is the plasmon at 17.86 eV.", "Up to 8 eV, the mean ε₂ of the transitions between bands has a local peak of 11 at 4.3 eV. It is already over 1 at 0.3 eV, the lowest energy that is looked at, so no onset is given. A clear window, in which it stays under 1 just above the plasmon, is looked for only where the plasmon lies under 5 eV.", "Between 0.5 and 5 eV, a small sphere of it in water absorbs with its most prominent peak at 2.56 eV, where its cross-section for each volume is 103 μm² per μm³ and ε is −3.2 + 2.6i for the polarisation that absorbs most. The sphere's plasmon needs ε₁ near −3.5 and a small ε₂.", "From 4.43 eV to 4.65 eV, ε₁ is negative for one polarisation and positive for another, and that is the widest of several such stretches. But to count as hyperbolic it has to be larger in size than ε₂ in both, and no such range is 0.05 eV wide. Within that stretch it comes nearest at 4.49 eV, where ε is −0.60 + 11i along b and 0.51 + 10i at 10° from c."]}, "run_times": {"this_property": ["r²SCAN single point with independent-particle optics (18 atoms, 240 k-points, 195 bands, k·p interpolation between the k-points): 1.8 min on 16 vCPUs (AMD EPYC)."]}}